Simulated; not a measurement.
{"formula": "MgAlON", "space_group": "Pca2_1", "property": "quasiparticle band gap", "method": {"name": "G₀W₀ from r²SCAN, without phonons or spin–orbit coupling", "program": "dft", "known_error": "In our tests on 25 oxides such as SnO₂, CaO and LaAlO₃, G₀W₀ from r²SCAN missed 12 measured band gaps by 0.4 eV on average, either way, and lay 0.3 above 13 edges of absorption."}, "notes": ["Excitons absorb light below this gap: by some tens of meV in a covalent semiconductor, by up to several tenths of an eV in an oxide, and by 1 to 4 eV where molecular ions or separate groups, such as NO₂⁻ or VO₄³⁻, hold them.", "The DFT code gives the quasiparticle levels, and our own scripts extrapolate them in plane waves and k-points and interpolate them onto a denser mesh of k-points.", "Coordinates of k are in the reciprocal axes of the conventional cell."], "caution": "Some of these results are doubtful; see the notes after them.", "values": {"band_gap_eV": 5.34, "gap_type": "direct, or nearly so", "valence_top_at": "Γ", "conduction_bottom_at": "Γ", "least_direct_gap_eV": 5.34, "numerical_error_eV": 0.07, "quasiparticle_weight_at_valence_top": 0.79, "quasiparticle_weight_at_conduction_bottom": 0.84, "gap_between_the_same_states_in_r²SCAN_eV": 3.57, "gap_between_the_same_states_with_bare_exchange_eV": 11.5}, "structure": {"cell": {"a": 5.525, "b": 6.355, "c": 5.062}, "sites": [["Mg", "4a", 0.0829, 0.1343, 0], ["Al", "4a", 0.0867, 0.6143, 0.0067], ["O", "4a", 0.067, 0.1382, 0.6016], ["N", "4a", 0.0975, 0.6105, 0.6374]], "relaxed_in": "r²SCAN", "starting_structure": "a calculated one from the Open Quantum Materials Database"}, "ground_state": {"method": "r²SCAN", "program": "dft", "energy_above_hull_meV_per_atom": 85, "band_gap_eV": 3.57, "magnetic_order": "none"}, "notes_on_the_results": {"notes": ["Other k-points, in another valley or along a flat band, lie so near an edge in energy that whether the gap is direct is too close to tell. Taken at face value, the valence band is about as high at the zone-boundary point k = (0, 0.5, 0) as at Γ.", "On 32 k-points, with the screening and the empty bands cut off at 100 eV, G₀W₀'s gap is an unconverged 4.94 eV. Extrapolating the mesh, from 16 and 32 points, changes that by −0.02 eV. Extrapolating the basis, by runs with harder PAW files and cutoffs of up to 260 eV on a coarser mesh, and by a remainder that is fitted to higher cutoffs in small cells, changes it by +0.42 eV. The numerical error is about ±0.07 eV, mostly from the basis."]}, "run_times": {"this_property": ["G₀W₀@r²SCAN quasiparticle energies with their ground state, 5 runs (16 atoms): from 9 s (4 k-points, 452 bands, 100 eV screening cutoff) to 44 s (32 k-points, 452 bands, 100 eV screening cutoff) on 4 vCPUs (AMD EPYC), summing to 2.2 min.", "G₀W₀@r²SCAN quasiparticle energies with their ground state (16 atoms, 4 k-points, 1,756 bands, 260 eV screening cutoff): 34 s on 16 vCPUs (AMD EPYC).", "r²SCAN single point with band energies (16 atoms, 48 k-points, bands at 7 k-points): 11 s on 4 vCPUs (AMD EPYC).", "Together these used 18 vCPU-minutes."]}}